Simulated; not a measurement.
{"formula": "Na2USnTe4", "space_group": "P2/m", "property": "band gap", "method": {"name": "HSE06, without phonons or spin–orbit coupling", "program": "dft", "known_error": "We have no test on such magnets, and in our tests on four magnetic dioxides of actinides HSE06 missed the measured gap by 0.3 eV on average."}, "notes": ["Spin–orbit coupling, which is left out, splits the 5f bands of uranium, and may change this gap markedly.", "HSE06 with spin–orbit coupling isn't set up here for magnets.", "Coordinates of k are in the reciprocal axes of the conventional cell.", "The remaining notes are on the crystal's structure and ground state.", "A partly filled 5f shell has several states in r²SCAN, and a calculation can end in one that is up to 0.1 eV per atom above the lowest, with another gap and another ranking of the magnetic orders.", "The ground state's moments on uranium are the spins alone, without the orbital moments that spin–orbit coupling brings. The real moments on uranium, and their order, may be quite different, or they may vanish.", "Spin–orbit coupling, which is left out, splits the 5f bands of uranium, and may change the band gap markedly.", "r²SCAN+rVV10 can choose the wrong magnetic order, or give one to a crystal that really has none."], "caution": "The crystal's structure or ground state is in some doubt; see the notes after the results.", "values": {"band_gap_eV": 0.87, "gap_type": "direct", "valence_top_at": "zone-boundary point k = (0, 0.5, 0)", "conduction_bottom_at": "zone-boundary point k = (0, 0.5, 0)", "least_direct_gap_eV": 0.87, "band_gap_with_spin_orbit_eV": null}, "structure": {"cell": {"a": 7.696, "b": 4.487, "c": 7.865, "beta": 109.11}, "sites": [["Na", "1a", 0, 0, 0], ["Na", "1f", 0, 0.5, 0.5], ["U", "1e", 0.5, 0.5, 0], ["Sn", "1g", 0.5, 0, 0.5], ["Te", "2m", 0.2641, 0, 0.7595], ["Te", "2n", 0.2654, 0.5, 0.2428]], "relaxed_in": "r²SCAN+rVV10", "starting_structure": "a calculated one from the Alexandria database"}, "ground_state": {"method": "r²SCAN+rVV10", "program": "dft", "energy_above_hull_meV_per_atom": 12, "band_gap_eV": 0.24, "magnetic_order": "ferromagnetic", "kind_of_order_is_decided_in_this_method": false}, "notes_on_the_results": {"notes": ["Both edges belong to the majority spin.", "The remaining notes are on the crystal's structure and ground state.", "The magnetic order is undecided, since the states that were compared may fill their orbitals differently."]}, "run_times": {"this_property": ["HSE06 single point with band energies, 3 runs (8 atoms, 45 k-points, spin-polarised): from 3.6 min (bands at 7 k-points) to 18 min (bands at 9 k-points) on 16 vCPUs, summing to 29 min.", "PBEsol+U single point, 2 runs (8 atoms, 12 k-points, spin-polarised): 11 to 28 s each on 4 vCPUs (Intel Xeon).", "PBEsol+U search for the lowest filling of the orbitals (8 atoms, 12 k-points, spin-polarised, light settings): 2.3 min on 4 vCPUs (Intel Xeon).", "Together these used 7.9 vCPU-hours."]}}